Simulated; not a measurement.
{"formula": "CeSiO4", "space_group": "I4_1/amd", "property": "point defect", "of": {"defect": "Al on Si's site"}, "method": {"name": "HSE06 supercell at one k-point, with the atoms held where r²SCAN left them after a search in PBEsol, and corrected for its size", "program": "VASP 6.6.1, with our DFT code for the band gap and the permittivities, and pydefect 0.10.1 for the correction", "known_error": "Only two deep acceptors' levels were checked, which were 0.06 and 0.13 eV deeper than measured; it binds localised holes less deeply than our study in r²SCAN, by up to 2 eV in the widest gaps."}, "notes": ["Charges from +1 to −1 were calculated, in a supercell of 72 atoms whose images lie 9.9 Å apart. There, at one mean-value k-point, away from Γ, VASP relaxed nine defect structures with PBEsol, and then, with r²SCAN, the best at each charge that the defect held. A relaxation stops, often at its first step in the second functional, once it is predicted to gain under 4 meV more in the first or 8 meV in the second, and that gain is counted. One that runs out of steps may have up to 50 meV left. The size correction (after Kumagai and Oba) uses a static permittivity of 16 to 22 by axis.", "This Al has no valence electron left to give once the defect's charge is −1, so at +1 the further holes are on the host's atoms. Only the nearest neighbours are listed, so longer bonds may be left out.", "The remaining notes are on the crystal's structure and ground state.", "The gap in r²SCAN is typically 20 to 30% too narrow, by our tests."], "caution": "Some of these results are doubtful; see the notes after them.", "structure": {"origin_choice": 2, "cell": {"a": 6.996, "c": 6.234}, "sites": [["Ce", "4a", 0, 0.75, 0.125], ["Si", "4b", 0, 0.25, 0.375], ["O", "16h", 0, 0.0712, 0.2066]], "relaxed_in": "r²SCAN", "starting_structure": "a measured one from the Crystallography Open Database"}, "values": {"host_band_gap_eV": 3.18, "stable_charges": [1, 0, -1], "transition_levels": [{"charges": "+1/0", "above_valence_band_eV": 0.28, "below_conduction_band_eV": 2.9}, {"charges": "0/-1", "above_valence_band_eV": 0.47, "below_conduction_band_eV": 2.71}]}, "ground_state": {"method": "r²SCAN", "program": "our DFT code", "energy_above_hull_meV_per_atom": 22, "magnetic_order": "none"}, "notes_on_the_results": {"notes": ["VASP then ran HSE06 on three of the defect's structures and on the perfect cell, with the atoms held. Those are the states that were stable in r²SCAN or might become so, and the hybrid hasn't tested any other charge. The valence-band top is the perfect cell's highest level, moved by r²SCAN's step from its k-point to the true top, and the gap of 3.2 eV is HSE06's by our DFT code.", "As the Fermi level rises through the gap, the defect's charge goes from +1 to 0, then −1. (+1/0) lies 0.28 eV above the valence-band top and 2.90 eV below the conduction-band bottom. (0/−1) lies 0.47 eV above the valence-band top and 2.71 eV below the conduction-band bottom.", "Counting from the valence-band top, the study from r²SCAN's energies, in the same gap, has (+1/0) unsettled at 0.00 eV; (0/−1) at 0.44 eV. That study's energy at a charge of 0 isn't plain r²SCAN's, whose self-interaction tends to spread a carrier. The trapped hole's energy is taken from its orbital, as calculated in the same structure without that carrier.", "At a charge of −1, it has 4 O at 1.75 Å, where Si had 4 O at 1.63 Å. At a charge of 0, with one unpaired electron and 71% of the atoms' spin on one O, it has 4 O at 1.73 to 1.78 Å, where Si had 4 O at 1.63 Å. At a charge of +1, it has 4 O at 1.67 to 1.75 Å, where Si had 4 O at 1.63 Å, and lies 0.4 Å off the site, and two O have formed a bond of 1.57 Å.", "At a charge of 0, HSE06 leaves a force of 1.1 eV/Å, net of any in the perfect cell, on an atom, so that state might gain up to some tenths of an eV by relaxing. With self-interaction taken out, the study in r²SCAN traps a hole 0.44 eV from the valence-band top, at a charge of 0. Methods can differ by half an eV or more on such a carrier, even on one structure.", "Much of the conduction-band bottom lies on Ce, whose 4f levels r²SCAN misplaces, so the defect's levels are less sure than usual.", "The charge 0 is stable by only 0.09 eV, which is within this method's error, so it may not be stable at all. In the study in r²SCAN, the last hole at a charge of +1 is bound hardly more deeply, if at all, than one that traps itself in the perfect crystal, which gains perhaps 0.19 eV with its self-interaction avoided. So it may belong or pass to the host, and that charge may not be stable. HSE06 often makes so wide a gap too narrow, by a few tenths of an eV or, in the widest, by over 2 eV, so levels may lie further from one edge or both than is given, and one just inside the true gap may be missed."]}, "run_times": {"this_property": ["Our DFT code, r²SCAN single point (12 atoms, 4×4×4 k-mesh): 7 s on 4 vCPUs (Intel Xeon 6975P-C).", "Our DFT code, HSE06 single point with band energies (12 atoms, 4×4×4 k-mesh, bands at 3 k-points): 31 s on 16 vCPUs (Intel Xeon).", "Our DFT code, r²SCAN single point with band energies (12 atoms, 5×5×5 k-mesh, bands at 4 k-points): 8 s on 4 vCPUs (Intel Xeon).", "Our DFT code, r²SCAN DFPT Γ-point phonons, permittivity and Born charges with their ground state (12 atoms, 5×5×5 k-mesh, 6×6×6 k-mesh for the field's response in a reduced basis, 12×12×12 k-mesh for the sum of the electric susceptibility): 4.5 min on 16 vCPUs (Intel Xeon).", "pydefect, finite-size charge corrections, 16 runs: 2 to 4 s each on 4 vCPUs (AMD EPYC), summing to 39 s.", "Its runs, timed or not, include those on the perfect crystal, and the semilocal search for the defect's structures."]}}